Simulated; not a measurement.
{"formula": "TiTaVIr", "space_group": "Pmmm", "property": "relaxed structure and formation energy", "method": {"name": "r²SCAN", "program": "dft", "known_error": "On magnetic metals in our tests, it missed measured formation enthalpies by 0.08 eV per atom and volumes by 2% on average. Its competing phases and elements may have used any of our builds. Put on one zero, their energies agreed within 0.13 meV per atom in nine of ten, but about one magnetic run in fifty ended in another state."}, "notes": ["A learned potential took the relaxation's first steps, and DFT finished it. No distortion of lower symmetry was looked for, except any that an order of spins or orbitals brings, so the crystal may be unstable against one.", "The values with spin–orbit coupling rest on a further run, with no atom moved and the spins started along c. All the others leave it out.", "The hull is built from a list of measured and predicted phases of these elements, in the same method. Most of those were relaxed by a learned potential and then loosely by DFT, which in a few left the potential's cell as it was.", "In our tests the cohesive energies of 22 transition metals missed by 0.4 eV per atom on average, and a compound carries its elements' errors in proportion.", "The states at the Fermi level are averaged over about 0.1 eV.", "The formation energy is relative to ω-Ti (lower in r²SCAN than its usual form), bcc Ta, bcc V and fcc Ir.", "Our list of phases has no other structure of this formula, so none was compared.", "r²SCAN can give a metal moments that are too large, or that the real one lacks, and can choose the wrong order."], "values": {"formation_energy_eV_per_atom": -0.531, "energy_above_hull_meV_per_atom": 81, "cohesive_energy_eV_per_atom": 6.64, "band_gap_eV": 0.0, "states_at_fermi_level_per_eV_per_atom": 0.55, "unenhanced_sommerfeld_coefficient_mJ_per_K2_per_mol_of_atoms": 1.29, "density_g_per_cm3": 12.84, "volume_Å3_per_atom": 15.26, "magnetic_order": "antiferromagnetic", "kind_of_order_is_decided_in_this_method": true, "net_moment_μB_per_formula_unit": 0.0, "formation_energy_with_spin_orbit_eV_per_atom": -0.541, "band_gap_with_spin_orbit_eV": 0.0, "states_at_fermi_level_with_spin_orbit_per_eV_per_atom": 0.54, "dimensions_of_bonding": 3, "is_polar": false, "nearest_neighbours_Å": {"Ta–V": 2.66, "Ti–Ir": 2.66}, "neighbours": {"Ti": "4 Ir at 2.66 Å, 4 V at 2.75 Å, 2 Ti at 3.08 Å and 4 Ta at 3.15 Å", "Ta": "4 V at 2.66 Å, 4 Ir at 2.75 Å, 2 Ta at 3.08 Å and 4 Ti at 3.15 Å", "V": "4 Ta at 2.66 Å, 4 Ti at 2.75 Å, 2 V at 3.08 Å and 4 Ir at 3.15 Å", "Ir": "4 Ti at 2.66 Å, 4 Ta at 2.75 Å, 2 Ir at 3.08 Å and 4 V at 3.15 Å"}, "lowest_mixture_of_other_formulas": [{"formula": "Ta2V3Ir", "space_group": "P6_3/mmc", "share_of_atoms": 0.3, "formation_energy_eV_per_atom": -0.434, "structure_is_by_analogy": true}, {"formula": "Ti3VIr2", "space_group": "P-3m1", "share_of_atoms": 0.3, "formation_energy_eV_per_atom": -0.799, "structure_is_by_analogy": true}, {"formula": "Ta3Ir", "space_group": "Pm-3n", "share_of_atoms": 0.2, "formation_energy_eV_per_atom": -0.542, "structure_is_by_analogy": true}, {"formula": "Ti2VIr", "space_group": "Fm-3m", "share_of_atoms": 0.2, "formation_energy_eV_per_atom": -0.667, "structure_is_from": "the Materials Project"}], "energy_above_that_mixture_meV_per_atom": 81}, "structure": {"cell": {"a": 3.083, "b": 4.348, "c": 4.553}, "sites": [["Ti", "1a", 0, 0, 0], ["Ta", "1g", 0, 0.5, 0.5], ["V", "1d", 0.5, 0, 0.5], ["Ir", "1f", 0.5, 0.5, 0]], "relaxed_in": "r²SCAN", "before_relaxation": {"source": "a calculated one from the Alexandria database", "space_group": "Pmmm", "cell": {"a": 3.162, "b": 4.354, "c": 4.498}, "sites": [["Ti", "1a", 0, 0, 0], ["Ta", "1g", 0, 0.5, 0.5], ["V", "1d", 0.5, 0, 0.5], ["Ir", "1f", 0.5, 0.5, 0]]}}, "run_times": {"relaxation_and_ground_state": ["The learned potential PET-OMat, first guess at the structure, which DFT may not use (4 atoms): 6 s on 4 vCPUs (AMD EPYC).", "r²SCAN single point, 12 runs: from 6 s (4 atoms, 144 k-points, spin-polarised) to 44 s (8 atoms, 240 k-points, spin-polarised, light settings) on 4 vCPUs (Intel Xeon), summing to 4.6 min.", "r²SCAN single point, 4 runs (spin-polarised): from 13 s (16 atoms, 128 k-points, light settings) to 46 s (16 atoms, 864 k-points) on 16 vCPUs, summing to 2.0 min.", "r²SCAN relaxation, 6 runs (5 steps): from 10 s (4 atoms, 576 k-points, spin-polarised) to 2.7 min (16 atoms, 864 k-points, spin-polarised) on 16 vCPUs, summing to 5.1 min.", "r²SCAN relaxation (4 atoms, 576 k-points, 5 steps): 19 s on 4 vCPUs (Intel Xeon).", "r²SCAN single point with band energies (16 atoms, 864 k-points, bands at 166 k-points, spin-polarised): 90 s on 16 vCPUs (Intel Xeon).", "r²SCAN single point with density of states (16 atoms, 105 k-points, 840-point k-mesh for the density of states, spin-polarised): 46 s on 16 vCPUs (Intel Xeon).", "r²SCAN+SOC single point with density of states (16 atoms, 105 k-points, 840-point k-mesh for the density of states): 2.2 min on 16 vCPUs (Intel Xeon).", "Together these used 3.4 vCPU-hours."]}}